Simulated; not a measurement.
{"formula": "SrPd2In5", "space_group": "Immm", "property": "electron–phonon coupling and superconductivity", "method": {"name": "Harmonic phonons and their coupling to the electrons by linear response in r²SCAN, without spin–orbit coupling, and then the isotropic Eliashberg equations, with an assumed μ* of 0.13, the conventional value (arXiv:cond-mat/9604124), which we take at the phonons' root mean square energy", "program": "dft", "known_error": "In our tests on 39 superconductors it gave 0.3 to 5.5 times the measured transition temperature, and typically 1.3 times, on 20 its λ was typically 1.5 times the value inferred from experiment, and a few metals that hardly superconduct, or don't, got transitions of up to 12 K."}, "notes": ["The mesh of phonons stands for a supercell 12 Å wide. The electrons' smearing of 0.4 eV, with which the phonons were calculated, can hide a weak charge-density wave. For the sums over the Fermi surface, the phonons and their coupling were interpolated onto a much denser mesh.", "With an eighth of the points on the mesh for the Fermi surface, λ comes out within 1%. The full mesh's density of states is within 3% of the converged one. The phonons' own mesh wasn't refined. At q = (0, 0.5, 0.5) and q = (0.5, 0.5, 0) in the reciprocal axes of the cell that is given, where a distortion would double the primitive cell, the phonons are merely interpolated, so an instability there could be missed.", "A transition temperature of zero means that none was found down to 0.1 K."], "values": {"electron_phonon_coupling_lambda": 0.31, "lambda_by_the_element_that_moves": {"Sr": 0.04, "Pd": 0.07, "In": 0.2}, "three_lowest_branches_share_of_lambda_percent": 24, "most_strongly_coupled_share_of_the_zone_that_gives_half_of_lambda_percent": 45, "superconducting_temperature_K": 0.0, "superconducting_temperature_at_other_mu_star_K": {"0.10": 0, "0.16": 0}, "superconducting_temperature_anisotropic_K": 0.0, "sommerfeld_coefficient_with_phonon_enhancement_mJ_per_K2_per_mol_of_formula_units": 7.0, "states_of_both_spins_at_fermi_level_per_eV_per_atom": 0.28, "plasma_energy_eV": 4.8, "root_mean_square_fermi_speed_1e6_m_per_s": 0.86, "coupling_weighted_logarithmic_mean_phonon_energy_meV": 9.2, "coupling_weighted_root_mean_square_phonon_energy_meV": 11, "lambda_times_mean_square_phonon_energy_meV2": 39, "phonon_energy_below_which_half_of_lambda_lies_meV": 9.3, "highest_phonon_energy_meV": 27}, "structure": {"cell": {"a": 4.378, "b": 7.995, "c": 10.796}, "sites": [["Sr", "2a", 0, 0, 0], ["Pd", "4j", 0.5, 0, 0.2569], ["In", "2d", 0.5, 0, 0.5], ["In", "8l", 0, 0.1944, 0.3478]], "relaxed_in": "r²SCAN", "starting_structure": "a calculated one from the Alexandria database"}, "ground_state": {"method": "r²SCAN", "program": "dft", "energy_above_hull_meV_per_atom": 23, "magnetic_order": "none"}, "run_times": {"this_property": ["r²SCAN single point, 2 runs (8 atoms): 5 s (72 k-points) and 13 s (540 k-points) on 4 vCPUs (AMD EPYC).", "r²SCAN relaxation (8 atoms, 288 k-points, 2 steps): 7 s on 16 vCPUs (Intel Xeon).", "r²SCAN DFPT electron–phonon coupling with its ground state, Boltzmann resistivity and Eliashberg equations (8 atoms, 432 k-points, 16-point q-mesh, 8,192-point fine k- and q-mesh): 72 min on 60 vCPUs (Intel Xeon).", "Together these used 73 vCPU-hours."]}}